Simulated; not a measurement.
{"formula": "LaHfSe3", "space_group": "C2/m", "property": "electric field gradients and quadrupole couplings", "method": {"name": "r²SCAN+rVV10", "program": "dft", "known_error": "In our tests on 74 crystals, none a known magnet or with a U, 83 quadrupole couplings lay typically 10% from the measured ones, but small ones can be far off, and in four salts with nearly degenerate d orbitals Fe's Mössbauer splittings were mostly 1.6 to 3 times too large."}, "notes": ["The gradients are for atoms at rest. Vzz is the tensor's principal value of largest size. A coupling is the size of eQVzz/h, for the isotope's tabulated quadrupole moment Q (Stone, IAEA, INDC(NDS)-0833, 2021). A site's number counts its element's sites in the structure's order.", "Spin–orbit coupling is left out, which can move the gradients at and beside Hf. In our tests it moved some heavy elements' by next to nothing, and Bi's in Bi₂Se₃ by over half.", "The gradients are those of the magnetic state, whose order, uneven filling of the orbitals or slight distortion can give a site a gradient or an asymmetry that the structure's symmetry forbids. Where it makes a site's atoms differ, the largest is given. An NQR line leaves out the hyperfine field of that order, which would split it."], "caution": "Some of these results are doubtful; see the notes after them.", "values": {"sites": {"La": {"Vzz_1e21_V_per_m2": 4.07, "asymmetry": 0.77, "Vzz_axis": "along c (towards a neighbouring Se)", "isotope": "139La", "quadrupole_coupling_size_MHz": 20.3, "highest_NQR_line_MHz": 4.07}, "Hf": {"Vzz_1e21_V_per_m2": -5.49, "asymmetry": 0.42, "isotope": "177Hf", "quadrupole_coupling_size_MHz": 448, "highest_NQR_line_MHz": 94.2}, "Se1": {"Vzz_1e21_V_per_m2": 2.49, "asymmetry": 0.12}, "Se2": {"Vzz_1e21_V_per_m2": -6.53, "asymmetry": 0.4}, "Se3": {"Vzz_1e21_V_per_m2": 2.77, "asymmetry": 0.16}}}, "structure": {"cell": {"a": 15.034, "b": 3.921, "c": 8.707, "beta": 91.14}, "sites": [["La", "4i", 0.1075, 0, 0.4066], ["Hf", "4i", 0.3066, 0, 0.1421], ["Se", "4i", 0.1349, 0, 0.0406], ["Se", "4i", 0.2486, 0, 0.6679], ["Se", "4i", 0.4528, 0, 0.3257]], "relaxed_in": "r²SCAN+rVV10", "starting_structure": "a calculated one from the Alexandria database"}, "ground_state": {"method": "r²SCAN+rVV10", "program": "dft", "energy_above_hull_meV_per_atom": 87, "magnetic_order": "antiferromagnetic", "kind_of_order_is_decided_in_this_method": false}, "notes_on_the_results": {"notes": ["At Hf, Se1, Se2 and Se3, a coarser mesh of k-points may change the gradient by up to a quarter, or by 0.04 × 10²¹ V/m² where it is small.", "The remaining notes are on the crystal's structure and ground state.", "The magnetic order is undecided, since the lowest states are too close to rank with confidence. DFT often gives a metal weak moments that the real one lacks, so this one's may not be real."]}, "run_times": {"this_property": ["r²SCAN+rVV10 single point with electric field gradients, 2 runs (20 atoms, spin-polarised): 2.3 min (225 k-points) and 3.4 min (432 k-points) on 16 vCPUs (AMD EPYC)."]}}